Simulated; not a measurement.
{"formula": "CaZnGe", "space_group": "P6_3/mmc", "property": "Seebeck coefficient against doping and temperature", "of": {"carriers": "electrons"}, "method": {"name": "Boltzmann equation at a constant relaxation time, on r²SCAN's bands with spin–orbit coupling", "program": "The DFT code and BoltzTraP2 26.3.1", "known_error": "In our tests on six undoped semimetals at 300 K, it had the wrong sign in four, and missed the measured coefficients by 9 to 177 μV/K. In later tests with the DFT code on ScAs and WSi₂, whose bands overlap by over 1 eV, it had the right signs, and missed their small coefficients by up to 7 μV/K. Our only test on a doped crystal whose bands overlap by over 0.1 eV in r²SCAN was Cu₃SbSe₄, which is really a semiconductor, and there it missed measured coefficients by up to 340 μV/K. Our checks add no k-points between the lines that a note describes, so a value can occasionally be off by several times what they show, above all where many bands cross near an edge, as in a supercell."}, "notes": ["Each mass is that of one parabolic band with as many electrons and the same conductivity or Seebeck coefficient. Those are of the electrons alone, and count the undoped crystal's own among them.", "The values without an axis are for grains of all orientations side by side.", "While one sign of carrier conducts, the coefficient depends on how the relaxation time changes with energy, and not on its length. The second set of values has scattering in proportion to the density of states, which in doped crystals missed measurements by more, nearly always falling short, and sometimes had the wrong sign. Among undoped semimetals it had the measured sign in CoSi, NbP, NbAs, TaAs and ScAs, but on r²SCAN's bands not in Fe₂VAl.", "Doping only moves the Fermi level in the static crystal's bands, which is crude at 10²¹ per cm³. Phonon drag and polarons are left out, and whether the crystal can be so doped or so heated isn't calculated."], "caution": "Some of these results are doubtful; see the notes after them.", "structure": {"cell": {"a": 4.256, "c": 8.267}, "sites": [["Ca", "2a", 0, 0, 0], ["Zn", "2c", "1/3", "2/3", 0.25], ["Ge", "2d", "1/3", "2/3", 0.75]], "relaxed_in": "r²SCAN", "starting_structure": "a calculated one from the Materials Project"}, "values": {"net_doping_per_cm3": [1e+18, 1e+19, 1e+20, 1e+21], "seebeck_coefficient_microvolt_per_K": {"300 K": [-24, -25, -36, -61], "600 K": [-27, -29, -45, -97], "900 K": [-25, -27, -41, -106]}, "seebeck_coefficient_with_scattering_by_density_of_states_microvolt_per_K": {"300 K": [105, 106, 102, 8], "600 K": [84, 85, 95, 79], "900 K": [66, 67, 74, 94]}, "seebeck_coefficient_by_axis_microvolt_per_K": {"a": {"300 K": [0, -1, -11, -53], "600 K": [4, 3, -10, -80], "900 K": [8, 6, -5, -84]}, "c": {"300 K": [-112, -111, -108, -72], "600 K": [-154, -155, -158, -123], "900 K": [-168, -169, -174, -148]}}, "conductivity_over_relaxation_time_1e18_per_ohm_m_s": {"300 K": [29, 29, 31, 61], "600 K": [35, 35, 36, 62], "900 K": [43, 43, 44, 65]}, "conductivity_over_relaxation_time_by_axis_1e18_per_ohm_m_s": {"a": {"300 K": [34, 34, 34, 53], "600 K": [42, 42, 42, 57], "900 K": [53, 52, 52, 64]}, "c": {"300 K": [19, 19, 24, 75], "600 K": [21, 21, 26, 72], "900 K": [24, 25, 28, 68]}}, "undoped_seebeck_coefficient_microvolt_per_K": {"300 K": -24, "600 K": -27, "900 K": -25}, "undoped_seebeck_coefficient_with_scattering_by_density_of_states_microvolt_per_K": {"300 K": 105, "600 K": 84, "900 K": 66}, "undoped_seebeck_coefficient_by_axis_microvolt_per_K": {"a": {"300 K": 0, "600 K": 4, "900 K": 8}, "c": {"300 K": -112, "600 K": -154, "900 K": -168}}, "undoped_conductivity_over_relaxation_time_1e18_per_ohm_m_s": {"300 K": 29, "600 K": 35, "900 K": 43}, "undoped_conductivity_over_relaxation_time_by_axis_1e18_per_ohm_m_s": {"a": {"300 K": 34, "600 K": 42, "900 K": 53}, "c": {"300 K": 18, "600 K": 21, "900 K": 24}}, "undoped_carriers_of_each_sign_per_cm3": {"300 K": 1.6e+20, "600 K": 2.1e+20, "900 K": 2.7e+20}, "fermi_level_above_the_conduction_band_bottom_eV": {"300 K": [0.03, 0.03, 0.05, 0.14], "600 K": [0.0, 0.0, 0.02, 0.12], "900 K": [-0.05, -0.05, -0.03, 0.09]}, "conductivity_mass_in_electron_masses": {"300 K": [0.58, 0.58, 0.58, 0.61], "600 K": [0.61, 0.61, 0.61, 0.64], "900 K": [0.65, 0.65, 0.65, 0.67]}, "seebeck_mass_in_electron_masses": {"300 K": [2.4, 2.4, 2.5, 3.2], "600 K": [2.9, 2.9, 2.9, 3.2], "900 K": [3.0, 3.0, 3.0, 3.0]}, "highest_power_factor_over_relaxation_time_1e10_W_per_m_K2_s": {"300 K": 23, "600 K": 58, "900 K": 74}, "doping_at_that_power_factor_per_cm3": {"300 K": 1e+21, "600 K": 1e+21, "900 K": 1e+21}, "seebeck_coefficient_at_that_power_factor_microvolt_per_K": {"300 K": -61, "600 K": -97, "900 K": -106}, "overlap_of_these_bands_eV": 0.43}, "ground_state": {"method": "r²SCAN", "program": "dft", "energy_above_hull_meV_per_atom": 0, "magnetic_order": "none"}, "notes_on_the_results": {"notes": ["The undoped crystal's own electrons and holes change the coefficient by 10 μV/K or more up to 10²¹ per cm³ at 300 K, up to 10²¹ at 600 K and up to 10²¹ at 900 K, and the second set's often at heavier doping and lower temperature too. Those values hang on the overlap, and on giving electrons and holes the same relaxation time. r²SCAN can close a real gap. HSE06 gives these bands no gap.", "The bands have an overlap of 0.43 eV, against an overlap of 0.35 eV without spin–orbit coupling. A narrow gap or an overlap can change much with the method, and these results with it.", "Within 0.3 eV of their bottom, the conduction bands have minima at a point near k = (0.5, 0, 0.33) (6 valleys), at M (3 valleys, 0.10 eV higher) and at a point near k = (0.5, 0, 0.17) (6 valleys, 0.16 eV higher). Here k is in the reciprocal axes of the conventional cell. Valleys with a barrier of under 15 meV between them count as one. Where two bands cross, the interpolation can make the crossing look like a valley.", "The sums count the calculated bands' states within 1.2 eV of the band edges, with BoltzTraP2's limit on the Fermi function's argument (fd._FD_XMAX) set to 60. For the second set, our script finds the mean squared velocity at each energy in bins of 0.005 meV, on up to eight randomly shifted k-meshes.", "BoltzTraP2 interpolated the bands from 3,565 k-points that symmetry leaves distinct, and misses further points near the edges by about 3 meV. The crystal's lattice planes lie up to 8.3 Å apart, so each k-point near a band edge was put on a line of 20 across the zone, at right angles to those planes. As a check, the sums were repeated with lines of half as many, and with a Fourier series that is smoother from one line to the next, and on a coarser mesh of the interpolated bands, each time with other random shifts. That changes the given tables of Seebeck coefficients and conductivities by 5% or less, with a coefficient's size taken as at least 86 μV/K and at most 500.", "If the real crystal has a gap, even HSE06 may leave it too narrow or closed, since the structure was relaxed without one, which can move the bonds that set it.", "The undoped values hang on the overlap, and the coefficient above all on the assumption that electrons and holes have the same relaxation time. At 300, 600 and 900 K the two sets disagree even in its sign, so the bands alone don't settle it.", "The highest power factor is sought among the dopings of 10¹⁷ to 10²¹ per cm³ that give the coefficient the carriers' own sign, and leave the Fermi level within 0.5 eV of the overlap. At 300, 600 and 900 K it is still rising at one of those limits. At 300 and 600 K its coefficient is under 100 μV/K in size, so the carriers' own conduction of heat would leave a poor thermoelectric.", "The remaining notes are on the crystal's structure and ground state.", "Learned potentials relaxed some other structures of this formula and put them higher, and DFT didn't calculate them, so one may still be lower."]}, "run_times": {"this_property": ["r²SCAN+SOC single point with band energies, 4 runs (6 atoms, 500 k-points): from 10 s (bands at 36 k-points) to 30 s (bands at 250 k-points) on 16 vCPUs (AMD EPYC), summing to 86 s.", "r²SCAN+SOC single point with band energies, 12 runs (6 atoms, 500 k-points): from 66 s (bands at 242 k-points) to 3.9 min (bands at 241 k-points) on 4 vCPUs (Intel Xeon), summing to 31 min.", "BoltzTraP2, band interpolation and Boltzmann transport, 3 runs (6 atoms, 9 bands): from 3.1 min (2,960 irreducible k-points) to 5.3 min (3,565 irreducible k-points) on 16 vCPUs (AMD EPYC), summing to 13 min.", "BoltzTraP2, band interpolation and Boltzmann transport (6 atoms, 9 bands, 3,565 irreducible k-points): 2.1 min on 4 vCPUs (AMD EPYC).", "BoltzTraP2, band interpolation and search for valleys (6 atoms, 9 bands, 674 irreducible k-points): 34 s on 4 vCPUs (Intel Xeon).", "Together these used 6.1 vCPU-hours."]}}